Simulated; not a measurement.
{"formula": "ScMn5Al7", "space_group": "Imm2", "property": "magnetic moments under pressure", "method": {"name": "r²SCAN, from cells of slightly less and more volume with the shape and atoms relaxed, at 0 K", "program": "dft", "known_error": "In our tests of r²SCAN on three strongly magnetic metals, the net moment's fall with pressure was within 12% of the measured one in two of them, but three times too small in YFe₂, and in 29 crystals whose d ln m/d ln V was 1 or more, another meta-GGA found no magnetic order in half, and typically differed by a factor of two in the rest."}, "notes": ["r²SCAN can give V, Cr or Mn moments that are too large, or that the real metal lacks, and may then make it far too soft. In one test, on ten metals in which a third or more of the atoms were of those elements and had at least 1 μB, three bulk moduli were 24 to 43% below the measured ones, and the rest within 18%.", "The remaining notes are on the crystal's structure and ground state.", "r²SCAN can give a metal moments that are too large, or that the real one lacks, and can choose the wrong order.", "r²SCAN's large moments on Mn made several metals' volumes over 5% too large in our tests."], "caution": "The crystal's structure or ground state is in some doubt; see the notes after the results.", "values": {"log_moment_slope_with_log_volume": 1.45, "hydrostatic_bulk_modulus_GPa": 87.9}, "structure": {"cell": {"a": 5.121, "b": 8.752, "c": 8.766}, "sites": [["Sc", "2a", 0, 0, 0], ["Mn", "2b", 0, 0.5, 0.2622], ["Mn", "8e", 0.2448, 0.2487, 0.7462], ["Al", "2a", 0, 0, 0.333], ["Al", "2a", 0, 0, 0.6502], ["Al", "2b", 0, 0.5, 0.7201], ["Al", "4d", 0, 0.2893, 0.4907], ["Al", "4d", 0, 0.3404, 0.0004]], "relaxed_in": "r²SCAN", "starting_structure": "a calculated one from the Alexandria database"}, "ground_state": {"method": "r²SCAN", "program": "dft", "energy_above_hull_meV_per_atom": 74, "magnetic_order": "antiferromagnetic"}, "notes_on_the_results": {"notes": ["With 2% less and more volume (steps of 0.02 in ln V), and the shape and atoms relaxed, in the same magnetic order, the pressure changes by +1.83 and −1.68 GPa, which is a bulk modulus of 87.9 GPa. Each 1% of volume changes a by 0.38%, b by 0.31% and c by 0.31%.", "The integral of the spin density's size, which is 1.31 μB per atom, changes by −2.97% when squeezed and by +2.83% when stretched, so d ln m/d ln V is 1.45.", "The remaining notes are on the crystal's structure and ground state.", "In its magnetic order, a distortion strains the crystal by up to 0.5% and shifts atoms by up to 0.06 Å, which is averaged out in the structure that is given."]}, "run_times": {"this_property": ["r²SCAN relaxation in a fixed cell, 7 runs (26 atoms, 240 k-points, spin-polarised): from 2.4 min (2 steps) to 4.7 min (5 steps) on 16 vCPUs, summing to 25 min."]}}